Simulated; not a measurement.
{"formula": "SrCu2F8", "space_group": "I422", "property": "Seebeck coefficient against doping and temperature", "of": {"carriers": "holes"}, "method": {"name": "Boltzmann equation at a constant relaxation time, on r²SCAN's bands with spin–orbit coupling", "program": "The DFT code and BoltzTraP2 26.3.1", "known_error": "In our only tests with gaps over 1 eV in r²SCAN, on three oxides and TiCoSb, whose gaps reach 2.2 eV, it fell short of all 14 measured coefficients, typically by a third."}, "notes": ["BoltzTraP2 interpolated the bands from 36 k-points that symmetry leaves distinct, and misses further points near the edges by about 2 meV.", "Each mass is that of one parabolic band with as many holes and the same conductivity or Seebeck coefficient.", "While one sign of carrier conducts, the coefficient depends on how the relaxation time changes with energy, and not on its length. The second set of values has scattering in proportion to the density of states, which in doped crystals missed measurements by more, nearly always falling short, and sometimes had the wrong sign.", "Doping only moves the Fermi level in the static crystal's bands, which is crude at 10²¹ per cm³. Phonon drag and polarons are left out, and whether the crystal can be so doped or so heated isn't calculated.", "The remaining notes are on the crystal's structure and ground state.", "In our tests on oxides and fluorides of Cu or Ag that is beyond divalent, the gap in r²SCAN was typically 45 to 65% narrower than HSE06's, which may itself be too wide."], "caution": "Some of these results are doubtful; see the notes after them.", "structure": {"cell": {"a": 5.426, "c": 10.891}, "sites": [["Sr", "2a", 0, 0, 0], ["Cu", "4d", 0, 0.5, 0.25], ["F", "16k", 0.1596, 0.3334, 0.8626]], "relaxed_in": "r²SCAN", "starting_structure": "a calculated one, made by putting other elements into a structure from the Materials Project or the Crystallography Open Database and relaxing it with the learned potential PET-OMat"}, "values": {"net_doping_per_cm3": [1e+18, 1e+19, 1e+20, 1e+21], "seebeck_coefficient_microvolt_per_K": {"300 K": [776, 578, 380, 187], "600 K": [841, 642, 444, 246], "900 K": [871, 678, 480, 281]}, "seebeck_coefficient_with_scattering_by_density_of_states_microvolt_per_K": {"300 K": [727, 528, 331, 140], "600 K": [801, 603, 404, 206], "900 K": [840, 648, 450, 251]}, "seebeck_coefficient_by_axis_microvolt_per_K": {"a": {"300 K": [774, 576, 378, 185], "600 K": [837, 639, 440, 242], "900 K": [869, 674, 475, 276]}, "c": {"300 K": [856, 658, 464, 286], "600 K": [928, 730, 532, 333], "900 K": [906, 754, 555, 356]}}, "conductivity_over_relaxation_time_1e18_per_ohm_m_s": {"300 K": [0.0029, 0.029, 0.28, 2.6], "600 K": [0.0015, 0.015, 0.15, 1.4], "900 K": [0.00089, 0.0089, 0.088, 0.84]}, "conductivity_over_relaxation_time_by_axis_1e18_per_ohm_m_s": {"a": {"300 K": [0.0042, 0.042, 0.42, 3.9], "600 K": [0.0022, 0.022, 0.22, 2.0], "900 K": [0.0013, 0.013, 0.13, 1.2]}, "c": {"300 K": [0.00015, 0.0015, 0.015, 0.16], "600 K": [0.00017, 0.0017, 0.017, 0.17], "900 K": [0.00015, 0.0015, 0.015, 0.14]}}, "undoped_seebeck_coefficient_microvolt_per_K": {"900 K": -120}, "undoped_seebeck_coefficient_with_scattering_by_density_of_states_microvolt_per_K": {"900 K": -220}, "undoped_seebeck_coefficient_by_axis_microvolt_per_K": {"a": {"900 K": 285}, "c": {"900 K": -944}}, "undoped_conductivity_over_relaxation_time_1e18_per_ohm_m_s": {"900 K": 8e-05}, "undoped_conductivity_over_relaxation_time_by_axis_1e18_per_ohm_m_s": {"a": {"900 K": 8.1e-05}, "c": {"900 K": 7.9e-05}}, "undoped_carriers_of_each_sign_per_cm3": {"900 K": 4e+16}, "fermi_level_below_the_valence_band_top_eV": {"300 K": [-0.18, -0.12, -0.06, 0.01], "600 K": [-0.42, -0.3, -0.18, -0.06], "900 K": [-0.69, -0.51, -0.33, -0.15]}, "conductivity_mass_in_electron_masses": {"300 K": [9.8, 9.8, 9.9, 11], "600 K": [19, 19, 19, 20], "900 K": [32, 32, 32, 34]}, "seebeck_mass_in_electron_masses": {"300 K": [8.9, 8.9, 8.9, 8.6], "600 K": [7.3, 7.3, 7.3, 7.1], "900 K": [6.4, 6.5, 6.5, 6.3]}, "highest_power_factor_over_relaxation_time_1e10_W_per_m_K2_s": {"300 K": 9.2, "600 K": 8.5, "900 K": 6.6}, "doping_at_that_power_factor_per_cm3": {"300 K": 1e+21, "600 K": 1e+21, "900 K": 1e+21}, "seebeck_coefficient_at_that_power_factor_microvolt_per_K": {"300 K": 187, "600 K": 246, "900 K": 281}, "gap_of_these_bands_eV": 1.85}, "ground_state": {"method": "r²SCAN", "program": "dft", "energy_above_hull_meV_per_atom": 61, "magnetic_order": "none"}, "notes_on_the_results": {"notes": ["The holes are so heavy that they may hop rather than move in bands, which the calculation assumes.", "The bands have a gap of 1.85 eV, against a gap of 1.87 eV without spin–orbit coupling.", "Within 0.3 eV of their top, the valence bands have maxima at the zone-boundary point k = (0, 0, 1) (one valley), at the zone-boundary point k = (0, 0, 1) (one valley, 0.06 eV lower), at a point near k = (0, 0, 0.64) (2 valleys, in one spin–orbit branch, 0.14 eV lower), at the zone-boundary point k = (0, 0, 1) (one valley, in one spin–orbit branch, 0.18 eV lower) and further off at other points. Here k is in the reciprocal axes of the conventional cell. Valleys with a barrier of under 15 meV between them count as one. Where the coupling parts the spins, a valley that is named for a point may lie beside it.", "The undoped values hang on the gap, and the coefficient above all on the assumption that electrons and holes have the same relaxation time. At 900 K they hold only for a perfect crystal, since a real one's defects can outnumber so few carriers. At 900 K the coefficient can be tens of μV/K off, since the sums count no state over 18 kT from the Fermi level. At 300 and 600 K the gap is too wide for the sums to give them.", "The values without an axis are for grains of all orientations side by side. It can conduct under 5% as well along c as it does at best, so the coefficient there is of little use.", "The highest power factor is sought among the dopings of 10¹⁷ to 10²¹ per cm³ that give the coefficient the carriers' own sign, and leave the Fermi level within 0.5 eV of the gap. At 300, 600 and 900 K it is still rising at one of those limits.", "The remaining notes are on the crystal's structure and ground state.", "Another structure of this formula, one from Alexandria in space group C2, lies 7 meV per atom below the crystal."]}, "run_times": {"this_property": ["r²SCAN+SOC single point with band energies, 2 runs (11 atoms, 75 k-points): 11 s (bands at 30 k-points) and 14 s (bands at 46 k-points) on 16 vCPUs (AMD EPYC).", "BoltzTraP2, band interpolation and Boltzmann transport (11 atoms, 32 bands, 36 irreducible k-points): 13 s on 4 vCPUs (AMD EPYC).", "BoltzTraP2, band interpolation and search for valleys (11 atoms, 32 bands, 36 irreducible k-points): 4 s on 4 vCPUs (AMD EPYC).", "Together these used 7.8 vCPU-minutes."]}}